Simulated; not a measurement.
{"formula": "Ca2ScSbO6", "space_group": "C2/m", "property": "infrared spectrum", "method": {"name": "r²SCAN, from the harmonic vibrations at Γ and the Born charges", "program": "dft", "known_error": "In our tests of r²SCAN on 200 measured infrared and Raman lines of 41 crystals, half of the frequencies were within 1.6% and nine in ten within 7%, soft ones worst, but no intensity was compared with a measurement."}, "notes": ["By symmetry, the optical modes are 7Ag + 5Bg, seen in Raman spectra alone; and 6Au + 9Bu, seen in infrared spectra alone.", "Only a few kinds of bond are examined in naming a mode's motion, so it may also stretch others.", "The lines are at their harmonic, transverse frequencies. Stability away from Γ wasn't calculated. Intensities are areas, averaged over directions and for a mole of the formula as it's written. A relative one has the largest as 100, and is null where symmetry forbids the line. Brackets give the direction of the field that is absorbed. Only the main shares of the kinetic energy are given.", "The values leave out spin–orbit coupling.", "The remaining notes are on the crystal's structure and ground state.", "The gap in r²SCAN is typically 20 to 30% too narrow, by our tests."], "caution": "Some of these results are doubtful; see the notes after them.", "values": {"infrared_active_lines": 15, "strongest_line_cm-1": 631, "its_intensity_km_per_mol": 1170, "total_intensity_km_per_mol": 9058, "highest_polar_longitudinal_frequency_cm-1": 784, "lines": [{"frequency_cm-1": 89, "symmetry": "Bg", "relative_intensity": null, "raman_active": true, "kinetic_energy": "O 87%"}, {"frequency_cm-1": 96, "symmetry": "Au (∥ b)", "relative_intensity": 54, "raman_active": false, "kinetic_energy": "Ca 50%, O 46%"}, {"frequency_cm-1": 119, "symmetry": "Bg", "relative_intensity": null, "raman_active": true, "kinetic_energy": "O 61%, Ca 39%"}, {"frequency_cm-1": 198, "symmetry": "Bu (⊥ b)", "relative_intensity": 42, "raman_active": false, "kinetic_energy": "Ca 74%"}, {"frequency_cm-1": 202, "symmetry": "Ag", "relative_intensity": null, "raman_active": true, "kinetic_energy": "Ca 99%"}, {"frequency_cm-1": 214, "symmetry": "Bg", "relative_intensity": null, "raman_active": true, "kinetic_energy": "O 55%, Ca 45%"}, {"frequency_cm-1": 230, "symmetry": "Ag", "relative_intensity": null, "raman_active": true, "kinetic_energy": "Ca 89%"}, {"frequency_cm-1": 238, "symmetry": "Bu (⊥ b)", "relative_intensity": 25, "raman_active": false, "kinetic_energy": "Ca 70%, Sb 21%"}, {"frequency_cm-1": 249, "symmetry": "Au (∥ b)", "relative_intensity": 4, "raman_active": false, "kinetic_energy": "O 67%, Ca 24%"}, {"frequency_cm-1": 274, "symmetry": "Bu (⊥ b)", "relative_intensity": 97, "raman_active": false, "kinetic_energy": "Sc 54%, O 36%"}, {"frequency_cm-1": 280, "symmetry": "Au (∥ b)", "relative_intensity": 22, "raman_active": false, "kinetic_energy": "O 92%"}, {"frequency_cm-1": 303, "symmetry": "Au (∥ b)", "relative_intensity": 78, "raman_active": false, "kinetic_energy": "O 60%, Sc 34%"}, {"frequency_cm-1": 306, "symmetry": "Bu (⊥ b)", "relative_intensity": 88, "raman_active": false, "kinetic_energy": "Sc 45%, O 39%, Sb 16%"}, {"frequency_cm-1": 316, "symmetry": "Ag", "relative_intensity": null, "raman_active": true, "kinetic_energy": "O 89%"}, {"frequency_cm-1": 345, "symmetry": "Bu (⊥ b)", "relative_intensity": 16, "raman_active": false, "kinetic_energy": "O 63%, Sb 19%, Sc 17%"}, {"frequency_cm-1": 358, "symmetry": "Au (∥ b)", "relative_intensity": 0, "raman_active": false, "kinetic_energy": "Sc 49%, Sb 37%"}, {"frequency_cm-1": 373, "symmetry": "Bu (⊥ b)", "relative_intensity": 41, "raman_active": false, "kinetic_energy": "O 41%, Sc 35%, Sb 24%"}, {"frequency_cm-1": 391, "symmetry": "Bu (⊥ b)", "relative_intensity": 58, "raman_active": false, "kinetic_energy": "O 56%, Sb 23%, Sc 18%"}, {"frequency_cm-1": 413, "symmetry": "Bg", "relative_intensity": null, "raman_active": true, "kinetic_energy": "O 98%"}, {"frequency_cm-1": 424, "symmetry": "Ag", "relative_intensity": null, "raman_active": true, "kinetic_energy": "O 99%"}, {"frequency_cm-1": 451, "symmetry": "Ag", "relative_intensity": null, "raman_active": true, "kinetic_energy": "O 100%"}, {"frequency_cm-1": 561, "symmetry": "Ag", "relative_intensity": null, "raman_active": true, "kinetic_energy": "O 100%", "motion": "stretches Sb–O"}, {"frequency_cm-1": 582, "symmetry": "Bg", "relative_intensity": null, "raman_active": true, "kinetic_energy": "O 100%", "motion": "stretches Sb–O and Sc–O"}, {"frequency_cm-1": 610, "symmetry": "Bu (⊥ b)", "relative_intensity": 75, "raman_active": false, "kinetic_energy": "O 95%", "motion": "stretches Sb–O"}, {"frequency_cm-1": 631, "symmetry": "Au (∥ b)", "relative_intensity": 100, "raman_active": false, "kinetic_energy": "O 94%", "motion": "stretches Sb–O and Sc–O"}, {"frequency_cm-1": 665, "symmetry": "Bu (⊥ b)", "relative_intensity": 74, "raman_active": false, "kinetic_energy": "O 95%", "motion": "stretches Sb–O and Sc–O"}, {"frequency_cm-1": 774, "symmetry": "Ag", "relative_intensity": null, "raman_active": true, "kinetic_energy": "O 100%", "motion": "stretches Sb–O and Sc–O"}]}, "structure": {"cell": {"a": 9.606, "b": 5.604, "c": 5.577, "beta": 125.1}, "sites": [["Ca", "4i", 0.2486, 0, 0.7295], ["Sc", "2a", 0, 0, 0], ["Sb", "2d", 0, 0.5, 0.5], ["O", "4i", 0.2584, 0, 0.1559], ["O", "8j", 0.0569, 0.2547, 0.315]], "relaxed_in": "r²SCAN", "starting_structure": "a calculated one from the Alexandria database"}, "ground_state": {"method": "r²SCAN", "program": "dft", "energy_above_hull_meV_per_atom": 23, "magnetic_order": "none"}, "notes_on_the_results": {"notes": ["The second strongest line, at 274 cm⁻¹, is 97% as strong as the strongest, so a small error could make them change places.", "The Born charges, as means over directions and each element's atoms, are 2.45 for Ca, 4.15 for Sc, 4.93 for Sb and −2.33 for O. A line's dipole needn't follow from the mean Born charges, since their principal values run from −3.32 to −1.70 for O.", "The remaining notes are on the crystal's structure and ground state.", "The crystal lies 23 meV per atom above another structure of this formula, one from the Materials Project in space group P2_1/c."]}, "run_times": {"this_property": ["r²SCAN DFPT Γ-point phonons, permittivity and Born charges with their ground state (10 atoms, 4×4×4 k-mesh, further k-points of its own for the field's response): 17 s on 16 vCPUs (Intel Xeon)."]}}